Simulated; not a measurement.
{"formula": "Ba2CaF6", "space_group": "Immm", "property": "elastic stiffness", "method": {"name": "r²SCAN, from the stresses under strains of about 1% with the atoms relaxed, at 0 K", "program": "dft", "known_error": "In our tests of r²SCAN on semiconductors and insulators without moments, the bulk modulus was typically 6% from the measured one (167 crystals), and the shear modulus 4%, mostly too high (57)."}, "notes": ["The constants are the independent ones, in Voigt's notation, with x along a and y in the plane of a and b.", "The first three moduli are a polycrystal's, as Hill's means of Reuss's and Voigt's bounds, and they give the sound speeds and the Debye temperature. The hydrostatic bulk modulus is a single crystal's, in the limit of zero pressure. The minimum conductivity is Cahill's estimate of what vibrations alone would carry in the same solid fully disordered, at high temperature, and isn't the crystal's.", "An elastically stable crystal can still have unstable vibrations.", "The remaining notes are on the crystal's structure and ground state.", "The gap of a halide in r²SCAN is typically 25 to 35% too narrow, by our tests."], "values": {"bulk_modulus_GPa": 67.7, "shear_modulus_GPa": 24.9, "young_modulus_GPa": 66.6, "poisson_ratio": 0.34, "elastically_stable": true, "elastic_constants_GPa": {"C11": 98.0, "C12": 49.2, "C13": 46.7, "C22": 117, "C23": 48.8, "C33": 107, "C44": 27.7, "C55": 28.4, "C66": 14.5}, "density_g_per_cm3": 4.51, "hydrostatic_bulk_modulus_GPa": 67.4, "bulk_modulus_bounds_GPa": [67.4, 67.9], "shear_modulus_bounds_GPa": [24.0, 25.9], "universal_anisotropy_index": 0.41, "bulk_over_shear_modulus": 2.71, "young_moduli_along_x_y_z_GPa": [69.4, 84.2, 77.7], "linear_compressibilities_along_x_y_z_per_TPa": [5.8, 4.05, 4.96], "longitudinal_sound_speed_km_per_s": 4.73, "transverse_sound_speed_km_per_s": 2.35, "mean_sound_speed_km_per_s": 2.64, "debye_temperature_K": 302, "minimum_lattice_thermal_conductivity_W_per_m_K": 0.78}, "structure": {"cell": {"a": 4.219, "b": 5.993, "c": 12.493}, "sites": [["Ba", "4i", 0, 0, 0.3368], ["Ca", "2a", 0, 0, 0], ["F", "4h", 0, 0.278, 0.5], ["F", "8l", 0, 0.2347, 0.1536]], "relaxed_in": "r²SCAN", "starting_structure": "a calculated one from the Alexandria database"}, "ground_state": {"method": "r²SCAN", "program": "dft", "energy_above_hull_meV_per_atom": 43, "magnetic_order": "none"}, "run_times": {"this_property": ["r²SCAN relaxation in a fixed cell for the elastic constants, 6 runs (9 atoms, 135 k-points, 4 steps): 4 to 10 s each on 16 vCPUs (AMD EPYC), summing to 45 s.", "r²SCAN relaxation in a fixed cell for the elastic constants (9 atoms, 135 k-points, 2 steps): 12 s on 4 vCPUs (AMD EPYC).", "Together these used 13 vCPU-minutes."]}}